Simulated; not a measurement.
{"defect": "interstitial Ag", "place": "3.7 Å into the amorphous InGaZn₄O₇ from interface 2, amorphous InGaZn₄O₇ over amorphous HfO₂", "stack": "amorphous HfO₂ on amorphous InGaZn₄O₇", "series": ["an interstitial at one place by the interface (at atom O188) in a stack of amorphous HfO₂ on amorphous InGaZn₄O₇, by its element"], "model": "The clean cell has 263 atoms and is 11.0 × 11.0 Å in the plane. It repeats 14 Å of amorphous InGaZn₄O₇ and 12 Å of amorphous HfO₂, with no vacuum. The periodic stack has 14 Å of amorphous InGaZn₄O₇ and 12 Å of amorphous HfO₂, with two abrupt interfaces and no hydrogen. Both glasses were melted and quenched together, with walls to keep their cations from mixing, on the learned potential NEP89, and then annealed on the learned potential PET-MAD, while a restraint kept the layers from polarising along the normal. This one was chosen from 10 that r²SCAN relaxed, by their energies, gaps, built-in fields and odd coordinations. r²SCAN aged it by keeping whichever of 560 local disturbances lowered it, and relaxed its atoms and its period at a fixed area. It is one model of many possible local structures.", "method": "Plane-wave PAW DFT in our DFT code, with waves that fade out about a cutoff of 510 eV and end at 561, the one k-point (¼, ¼, ¼) and 0.01 eV of Gaussian smearing. The meta-GGA r²SCAN and the screened hybrid HSE06 each relaxed all the atoms, at a fixed lattice. The learned potential PET-MAD, which knows no charge, relaxed 70 starts near this site and proposed 24 forms. Rough neutral single points, and then the relaxed states' orbitals, suggested which charges could be stable with the Fermi level between about -0.3 and 4.1 eV on HSE06's scale below. No charge past ±4 was tried, nor past ±2 in a cell that differs from the clean one only by an O atom or an added H. This case is an exception, as its search went on to +5. r²SCAN relaxed the likeliest forms, and some that were built by rule, with the charge +5, +4, +3, +2, +1 or 0. In each charge that it held, it also relaxed any new form among the lowest two that another learned potential found from those forms and 32 or more distortions. That search had two rounds, whose starts and forms are counted together, repeats included. The second had more and other distortions, and handed up to twice as many forms to r²SCAN. HSE06 relaxed the lowest of them and further starts, with the charge +5, +4, +3, +2 or +1. Each charge's lowest state was then solved again, in every functional, with a free spin and a search for lower electronic states. A charge counts only if it stays at the defect. Its periodic images are removed by this study's own solution of Komsa and Pasquarello's model, with a Gaussian charge and a fitted dipole between layers of calculated permittivity, lined up at the far atoms. As a check, HSE06 relaxed each state again in a cell of twice the area, without that search. A layer's band edges are calculated apart, in the same functional on a k-mesh, and lined up by the potential at its inner atoms. They are the bulk material's, and lack a thin layer's confinement, though a monolayer's are those of the lone sheet. A crystal's have r²SCAN's shift from spin–orbit coupling, which nothing else has, and a glass's lie in the tails of its bands. No energy has vibrations or temperature.", "known_errors": "Against 10 measured levels of dangling bonds at Si and SiC under SiO₂, HSE06 was 0.58 eV off on average (28% of the gap). That failed our check, as it did no better between like cases than predicting no change. On Si its +1/0 levels were on average 0.31 eV too low (28%), and its 0/−1 levels 0.13 eV too high (12%). On SiC those of a C adatom over a second-layer C, which may not be the measured centre, were 2.01 eV too high (62%). Against 46 measured levels of main-group defects in bulk crystals, placed in the middle of such stacks' channels, HSE06 gave a value for 43, and was 0.13 eV off on average (7% of the gap). That missed our marks, but beat predicting no change between like cases. Against 24 measured levels of transition metals placed likewise, HSE06 was 0.18 eV off on average (13% of the gap). That passed our check. Against 9 measured levels in insulators, which are less surely assigned, HSE06 gave a value for 7, and was 0.54 eV off on average (8% of the insulator's calculated gap), mostly too low. That missed our marks, but beat predicting no change between like cases. Against 36 measured valence offsets at insulators, HSE06 was 0.73 eV off on average (36% of their size), mostly too low. That missed our marks, but beat predicting no change between like cases. HSE06's isotropic hyperfine couplings were a median of 22% from 9 measured ones. That missed our marks, but beat predicting no change between like cases. A 4×4 k-mesh moved r²SCAN's formation energies of seven defects by up to 0.03 eV (about 1%) in a stack on Si that is 12 Å wide, and a Si vacancy's by 0.18 eV (about 5%) in one of 11 Å. The search for forms had one round unless the method says two, and it can miss a lower one, above all in a glass. After one round, a harder search put some charge over 0.1 eV lower in r²SCAN in 18 of 70 random defects, by 0.55 eV on average (19% of those formation energies) and up to 1.3. After two, a third round did so in 8 of 50 others, by 0.47 eV on average (23% of those formation energies) and up to 1.0. A state with fewer than two unpaired electrons had our DFT code's light search for lower electronic states, and its standard one lowered none of 180 such states. In 139 defects, VASP's r²SCAN levels on the same structures differed by 0.02 eV on average (0.8% of the first layer's HSE06 gap).", "notes": ["In HSE06 these atoms have left their sites in the clean stack, by up to 3.1 Å: in charge +5, +4 and +3, Zn58 and O99; in charge +2, Zn58. The energies and levels of such a charge include that rearrangement.", "In HSE06's charge +5, +4 and +3 the stack has rebonded well beyond the defect, and an atom over 5 Å away has moved by over 1 Å. Its energy and levels include that rearrangement.", "In HSE06's charge +5 and +3 the stack's own anions have bonded to each other (O120–O197), which takes two holes. A level that makes such a bond may be the stack's own, and the search reaches it beside only some defects.", "In HSE06's charge +5, +4, +3 and +2 the added atom has pushed one of the stack's own over 2 Å away. The place given is the added atom's, and the trap may lie several Å from it.", "In HSE06's charge +5 the atoms that have moved or rebonded reach nearly or right across the cell, so that form may need its own periodic images. A cell of twice the area gave no check of it.", "A level within about 1 eV of an edge of amorphous InGaZn₄O₇ may be that of a carrier which the glass traps by itself, beside the defect.", "In charge +5 it lies 2.3 Å into the amorphous InGaZn₄O₇ from interface 2, amorphous InGaZn₄O₇ over amorphous HfO₂.", "In charge +4 it lies 1.9 Å into the amorphous InGaZn₄O₇ from interface 2, amorphous InGaZn₄O₇ over amorphous HfO₂.", "In charge +3 it lies 1.7 Å into the amorphous InGaZn₄O₇ from interface 2, amorphous InGaZn₄O₇ over amorphous HfO₂.", "In charge +2 it lies 0.9 Å into the amorphous InGaZn₄O₇ from interface 2, amorphous InGaZn₄O₇ over amorphous HfO₂.", "In the cell of twice the area, the stack rearranged far from the defect in charge +4, +3 and +2, so that gives no check."], "conventions": "Edges, levels and orbitals count from each functional's own valence edge of amorphous InGaZn₄O₇, where that layer comes nearest to the defect. A formation energy has the Fermi level there, and exchanges atoms with fcc Ag. A solid element has its r²SCAN structure, a dense k-mesh, and no spin unless it's Cr, Mn, Fe, Co or Ni. A hybrid's energy for a metal is a doubtful zero, as the program often warned there of an unstable state, and its search lowered Co and Ni by 0.1 to 0.3 eV an atom. Atoms keep their numbers in the clean stack. The near atoms' places count from the defect's centre, with z across the layers. Each is at its periodic image nearest that, so a bond may cross the cell's edge. An IAO charge is an atom's charge in our DFT code's intrinsic atomic orbitals. A distortion includes any shift of whole layers against each other, which so small a cell can exaggerate.", "band_edges_eV": {"HSE06": {"amorphous InGaZn₄O₇": {"valence": 0.0, "conduction": 2.47}, "amorphous HfO₂": {"valence": -0.03, "conduction": 5.53}}, "HISS": {"amorphous InGaZn₄O₇": {"valence": 0.0, "conduction": 3.4}, "amorphous HfO₂": {"valence": -0.05, "conduction": 6.31}}, "TASK": {"amorphous InGaZn₄O₇": {"valence": 0.0, "conduction": 2.25}, "amorphous HfO₂": {"valence": -0.2, "conduction": 5.11}}, "r²SCAN": {"amorphous InGaZn₄O₇": {"valence": 0.0, "conduction": 1.32}, "amorphous HfO₂": {"valence": -0.13, "conduction": 4.31}}}, "lowest held charges as the Fermi level rises through the gap of amorphous InGaZn₄O₇": {"HSE06": ["+5", "+3", "+1"], "HISS": ["+5", "+3", "+1"], "TASK": ["+4", "+2", "+1"], "r²SCAN": ["+4", "+1"]}, "charge_transition_levels": [{"charges": "+5/+4", "eV": {"HSE06": 0.88, "HISS": 1.25, "TASK": -0.14}, "against amorphous InGaZn₄O₇": {"in the gap": ["HSE06", "HISS"], "under the valence edge": ["TASK"]}, "in_HSE06": {"both_charges_can_be_the_lowest": false, "note": "The two charges differ in their bonds, so the distortion and any relaxation energy include that rebonding, which may have a barrier.", "from the edges of amorphous InGaZn₄O₇, eV": {"over_valence": 0.88, "under_conduction": 1.59}, "from the edges of amorphous HfO₂, eV": {"over_valence": 0.91, "under_conduction": 4.64}, "at the fixed atoms of charge +5": {"vertical_level_eV": 2.15}}}, {"charges": "+5/+3", "eV": {"HSE06": 0.85, "HISS": 1.18, "TASK": 0.03}, "against amorphous InGaZn₄O₇": {"in the gap": ["HSE06", "HISS", "TASK"]}, "in_HSE06": {"both_charges_can_be_the_lowest": true, "note": "The two charges differ in their bonds, so the distortion and any relaxation energy include that rebonding, which may have a barrier.", "from the edges of amorphous InGaZn₄O₇, eV": {"over_valence": 0.85, "under_conduction": 1.63}, "from the edges of amorphous HfO₂, eV": {"over_valence": 0.87, "under_conduction": 4.68}}}, {"charges": "+4/+3", "eV": {"HSE06": 0.81, "HISS": 1.1, "TASK": 0.2, "r²SCAN": 0.22}, "against amorphous InGaZn₄O₇": {"in the gap": ["HSE06", "HISS", "TASK", "r²SCAN"]}, "in_HSE06": {"both_charges_can_be_the_lowest": false, "note": "The two charges differ in their bonds, so the distortion and any relaxation energy include that rebonding, which may have a barrier.", "from the edges of amorphous InGaZn₄O₇, eV": {"over_valence": 0.81, "under_conduction": 1.67}, "from the edges of amorphous HfO₂, eV": {"over_valence": 0.83, "under_conduction": 4.72}, "at the fixed atoms of charge +4": {"vertical_level_eV": 1.88, "relaxation_energy_eV": 1.07}}}, {"charges": "+4/+1", "eV": {"HSE06": 1.01, "HISS": 1.39, "TASK": 0.09, "r²SCAN": 0.19}, "against amorphous InGaZn₄O₇": {"in the gap": ["HSE06", "HISS", "TASK", "r²SCAN"]}}, {"charges": "+3/+2", "eV": {"HSE06": 1.52, "HISS": 2.09, "TASK": -0.08, "r²SCAN": 0.25}, "against amorphous InGaZn₄O₇": {"in the gap": ["HSE06", "HISS", "r²SCAN"], "under the valence edge": ["TASK"]}, "in_HSE06": {"both_charges_can_be_the_lowest": false, "note": "The two charges differ in their bonds, so the distortion and any relaxation energy include that rebonding, which may have a barrier.", "from the edges of amorphous InGaZn₄O₇, eV": {"over_valence": 1.52, "under_conduction": 0.95}, "from the edges of amorphous HfO₂, eV": {"over_valence": 1.55, "under_conduction": 4.01}}}, {"charges": "+3/+1", "eV": {"HSE06": 1.12, "HISS": 1.53, "TASK": 0.04, "r²SCAN": 0.17}, "against amorphous InGaZn₄O₇": {"in the gap": ["HSE06", "HISS", "TASK", "r²SCAN"]}, "in_HSE06": {"both_charges_can_be_the_lowest": true, "note": "The two charges differ in their bonds, so the distortion and any relaxation energy include that rebonding, which may have a barrier.", "from the edges of amorphous InGaZn₄O₇, eV": {"over_valence": 1.12, "under_conduction": 1.36}, "from the edges of amorphous HfO₂, eV": {"over_valence": 1.14, "under_conduction": 4.41}}}, {"charges": "+2/+1", "eV": {"HSE06": 0.71, "HISS": 0.98, "TASK": 0.15, "r²SCAN": 0.09}, "against amorphous InGaZn₄O₇": {"in the gap": ["HSE06", "HISS", "TASK", "r²SCAN"]}, "in_HSE06": {"both_charges_can_be_the_lowest": false, "note": "The two charges differ in their bonds, so the distortion and any relaxation energy include that rebonding, which may have a barrier.", "from the edges of amorphous InGaZn₄O₇, eV": {"over_valence": 0.71, "under_conduction": 1.76}, "from the edges of amorphous HfO₂, eV": {"over_valence": 0.74, "under_conduction": 4.81}, "at the fixed atoms of charge +2": {"vertical_level_eV": 2.56, "relaxation_energy_eV": 1.85}}}], "U = E(q+1) + E(q−1) − 2E(q), in eV, by q": {"+4": {"HSE06": -0.08, "HISS": -0.15, "TASK": 0.34}, "+3": {"HSE06": 0.71, "HISS": 0.98, "TASK": -0.28, "r²SCAN": 0.03}, "+2": {"HSE06": -0.81, "HISS": -1.11, "TASK": 0.23, "r²SCAN": -0.17}}, "charge_states": [{"charge": "+5", "formation_energy_eV": {"HSE06": -5.06, "HISS": -7.12}, "in_HSE06": {"net_spin_moment_mu_B": 0, "atoms": [{"atom": "Ag264", "bonds_angstrom": {"O193": 1.94, "O223": 2.017, "O252": 2.031, "O90": 2.086}, "bond_angles_degrees": [84.9, 86.0, 90.9, 98.8, 164.9, 170.2], "iao_charge": 1.31}, {"atom": "Ga3", "bonds_angstrom": {"O110": 1.808, "O67": 1.893, "O130": 1.951, "O204": 1.951}, "bond_angles_degrees": [98.2, 98.4, 109.8, 110.4, 111.4, 124.8], "iao_charge": 1.03, "iao_charge_in_the_clean_stack": 1.01}, {"atom": "O193", "bonds_angstrom": {"Zn51": 1.849, "Zn61": 1.917, "Ag264": 1.94}, "bond_angles_degrees": [96.3, 98.4, 146.4], "iao_charge": -1.1, "iao_charge_in_the_clean_stack": -1.21}, {"atom": "Zn30", "bonds_angstrom": {"O134": 1.929, "O231": 1.958, "O226": 2.027, "O263": 2.051}, "bond_angles_degrees": [77.8, 102.3, 104.5, 109.9, 123.5, 138.2], "iao_charge": 1.48, "iao_charge_in_the_clean_stack": 1.5}, {"atom": "O126", "bonds_angstrom": {"Ga2": 1.845, "In18": 2.099, "Zn52": 2.132}, "bond_angles_degrees": [113.7, 113.8, 130.9], "iao_charge": -0.94, "iao_charge_in_the_clean_stack": -0.95}, {"atom": "Zn42", "bonds_angstrom": {"O198": 1.871, "O259": 1.977, "O244": 2.018, "O253": 2.11}, "bond_angles_degrees": [86.3, 87.5, 90.7, 92.4, 109.2, 163.2], "iao_charge": 1.49, "iao_charge_in_the_clean_stack": 1.48}, {"atom": "O188", "bonds_angstrom": {"Hf180": 1.957, "Hf148": 1.988}, "bond_angles_degrees": [118.5], "iao_charge": -0.8, "iao_charge_in_the_clean_stack": -0.91}, {"atom": "Zn47", "bonds_angstrom": {"O124": 1.983, "O100": 2.005, "O102": 2.075}, "bond_angles_degrees": [85.8, 101.4, 163.2], "iao_charge": 1.51, "iao_charge_in_the_clean_stack": 1.5}], "new_bonds_angstrom": {"Ga3–O67": 1.89, "Zn30–O263": 2.05, "Zn42–O244": 2.02, "Zn42–O253": 2.11, "Zn51–O93": 1.96, "Zn52–O126": 2.13, "Zn52–O134": 2.22, "Zn58–O99": 1.88, "Zn58–O105": 2.09, "Zn58–O121": 1.95, "Zn60–O74": 1.99, "O90–Ag264": 2.09, "O99–Hf183": 2.61, "O120–O197": 1.44, "Hf155–O202": 2.05, "Hf179–O198": 2.44, "O193–Ag264": 1.94, "O223–Ag264": 2.02, "O252–Ag264": 2.03}, "broken_bonds_angstrom": {"Ga3–O193": 2.76, "Zn30–O126": 3.08, "Zn42–O188": 2.69, "Zn42–O193": 3.59, "Zn47–O67": 2.41, "Zn51–O197": 3.83, "Zn52–O252": 3.45, "Zn58–O90": 3.52, "Zn58–O120": 3.74, "Zn58–O197": 4.94, "Zn60–O223": 3.34, "O99–Hf147": 3.92, "Hf173–O202": 3.71}, "largest_move_of_a_host_atom_angstrom": {"within 5 Å": 3.11, "beyond": 1.41}, "localised_orbitals": [{"eV": 1.75, "spin": "both", "filling": 0.0, "share_on_the_near_atoms": 0.91, "largest_shares": {"Ag264": 0.38, "O193": 0.16, "O252": 0.13, "O90": 0.11}}], "included_correction_for_periodic_images_eV": 0.82, "near_atoms_angstrom": {"Ag264": [0.41, -0.14, -1.38], "O193": [-1.43, 0.32, -0.95], "O252": [0.85, 1.7, -0.63], "O110": [-1.38, 0.13, 1.98], "O103": [0.62, -2.4, 0.9], "Zn51": [-1.25, 2.16, -0.9], "O208": [1.86, -0.09, 1.95], "Zn25": [0.09, -1.06, 2.49], "Zn60": [1.9, 1.63, 1.08], "O223": [2.35, -0.67, -1.29], "O90": [-0.37, -1.89, -2.19], "Zn61": [-2.23, -1.18, -1.83], "In13": [2.59, -1.62, 0.62], "Ga3": [-2.92, -0.46, 1.24], "Zn27": [0.34, -3.17, -0.88], "O130": [-3.03, -1.83, -0.15], "In18": [1.44, 3.17, -2.16], "O204": [-4.07, 1.05, 0.81], "O188": [-1.78, 1.37, -3.65], "O226": [-1.11, 3.56, -2.27], "Zn58": [3.13, -2.25, -2.31], "O197": [1.08, 1.94, -3.94], "Zn52": [-0.57, 4.68, 0.33], "O259": [-3.57, -0.72, -3.12], "O134": [-0.93, -4.61, -1.05], "O126": [1.33, 4.6, -0.63], "O67": [-4.03, -1.3, 2.53], "Zn42": [-4.35, 1.08, -2.89], "Hf148": [-0.81, 2.92, -4.42], "Hf180": [-2.43, -0.03, -4.86], "O102": [4.72, 0.63, 2.92], "O244": [4.83, 0.23, -3.05], "O263": [0.75, 4.49, -3.77], "Ga2": [2.74, -5.21, -0.62], "O124": [-3.06, -0.34, 5.11], "O198": [-4.55, 2.93, -2.7], "Zn30": [-0.72, 5.5, -2.74], "O231": [-1.8, -4.45, -3.99], "Zn47": [-4.79, 0.15, 4.29], "O253": [-4.15, 1.29, -4.98], "O100": [-5.08, 1.99, 5.03]}}}, {"charge": "+4", "formation_energy_eV": {"HSE06": -4.17, "HISS": -5.87, "r²SCAN": -1.08}, "in_HSE06": {"net_spin_moment_mu_B": 1, "atoms": [{"atom": "Ag264", "bonds_angstrom": {"O223": 2.116, "O252": 2.166, "O90": 2.169}, "bond_angles_degrees": [88.6, 101.3, 159.7], "iao_charge": 1.04}, {"atom": "In13", "bonds_angstrom": {"O128": 2.057, "O223": 2.085, "O103": 2.128, "O208": 2.162, "O73": 2.383}, "iao_charge": 1.07, "iao_charge_in_the_clean_stack": 1.08}, {"atom": "O121", "bonds_angstrom": {"Ga2": 1.826, "Zn58": 1.954, "Zn27": 2.014}, "bond_angles_degrees": [111.0, 111.4, 130.3], "iao_charge": -1.06, "iao_charge_in_the_clean_stack": -0.96}, {"atom": "Zn30", "bonds_angstrom": {"O134": 1.932, "O231": 1.959, "O226": 2.023, "O263": 2.068}, "bond_angles_degrees": [78.3, 103.8, 106.4, 108.1, 121.7, 137.4], "iao_charge": 1.48, "iao_charge_in_the_clean_stack": 1.5}, {"atom": "O126", "bonds_angstrom": {"Ga2": 1.837, "In18": 2.101, "Zn52": 2.131}, "bond_angles_degrees": [113.5, 114.5, 130.3], "iao_charge": -0.95, "iao_charge_in_the_clean_stack": -0.95}, {"atom": "Zn51", "bonds_angstrom": {"O193": 1.915, "O252": 1.985, "O93": 2.013, "O226": 2.078}, "bond_angles_degrees": [82.0, 96.7, 105.1, 117.0, 121.4, 130.2], "iao_charge": 1.47, "iao_charge_in_the_clean_stack": 1.48}, {"atom": "O197", "bonds_angstrom": {"O120": 1.444, "Hf148": 2.176, "In18": 2.224}, "bond_angles_degrees": [93.2, 123.5, 125.9], "iao_charge": -0.45, "iao_charge_in_the_clean_stack": -1.1}, {"atom": "Zn52", "bonds_angstrom": {"O203": 2.052, "O126": 2.131, "O93": 2.157, "O134": 2.16, "O235": 2.225}, "iao_charge": 1.49, "iao_charge_in_the_clean_stack": 1.48}], "new_bonds_angstrom": {"Ga3–O67": 2.07, "Zn30–O263": 2.07, "Zn51–O93": 2.01, "Zn52–O126": 2.13, "Zn52–O134": 2.16, "Zn58–O99": 1.88, "Zn58–O105": 2.08, "Zn58–O121": 1.95, "Zn60–O74": 2.04, "O90–Ag264": 2.17, "O99–Hf183": 2.54, "O120–O197": 1.44, "Hf155–O202": 2.08, "Hf179–O198": 2.48, "O223–Ag264": 2.12, "O252–Ag264": 2.17}, "broken_bonds_angstrom": {"In13–O121": 2.54, "Zn30–O126": 3.07, "Zn51–O197": 3.96, "Zn52–O252": 3.4, "Zn58–O90": 3.62, "Zn58–O120": 3.7, "Zn58–O197": 4.89, "Zn60–O223": 3.31, "O99–Hf147": 3.97, "Hf173–O202": 3.84}, "largest_move_of_a_host_atom_angstrom": {"within 5 Å": 3.1, "beyond": 1.48}, "hirshfeld_spins": {"Ag264": 0.44, "O223": 0.21, "O252": 0.13, "O90": 0.11}, "hyperfine_couplings_MHz": [{"atom": "Ag264", "isotope": "Ag-107", "isotropic": 112.6, "principal_values": [77.4, 89.6, 170.9]}, {"atom": "O223", "isotope": "O-17", "isotropic": -59.7, "principal_values": [-136.2, -21.8, -21.3]}, {"atom": "O252", "isotope": "O-17", "isotropic": -38.1, "principal_values": [-83.2, -15.6, -15.4]}, {"atom": "O90", "isotope": "O-17", "isotropic": -32.9, "principal_values": [-73.6, -12.6, -12.3]}], "localised_orbitals": [{"eV": 1.35, "spin": "down", "filling": 0.0, "share_on_the_near_atoms": 0.92, "largest_shares": {"Ag264": 0.45, "O223": 0.18, "O252": 0.1, "O90": 0.09}}], "included_correction_for_periodic_images_eV": 0.55, "near_atoms_angstrom": {"Ag264": [0.42, -0.07, -1.76], "O252": [0.74, 1.77, -0.67], "O110": [-1.35, 0.3, 1.83], "Zn51": [-1.21, 2.1, -0.75], "O103": [0.59, -2.33, 0.83], "O193": [-2.35, 0.56, -0.86], "Zn25": [0.04, -0.95, 2.4], "O208": [1.83, -0.02, 1.95], "Zn60": [1.86, 1.68, 1.02], "O223": [2.4, -0.65, -1.27], "Zn61": [-2.15, -1.19, -1.79], "Ga3": [-2.88, -0.2, 0.95], "In13": [2.55, -1.55, 0.6], "O90": [-0.45, -1.97, -2.32], "Zn27": [0.33, -3.13, -0.95], "In18": [1.47, 3.17, -2.14], "O93": [-2.33, 3.51, 0.15], "O121": [2.31, -3.45, -1.06], "O120": [1.34, 0.5, -4.05], "O226": [-1.16, 3.52, -2.26], "O235": [-0.32, 3.77, 2.3], "Zn58": [3.16, -2.21, -2.31], "O197": [1.11, 1.92, -3.95], "O73": [4.72, -0.7, 0.08], "Zn52": [-0.57, 4.74, 0.31], "O128": [3.61, -2.25, 2.22], "O134": [-0.93, -4.62, -1.05], "O126": [1.34, 4.63, -0.63], "Hf148": [-0.8, 2.87, -4.38], "O203": [-1.56, -4.87, 1.45], "O263": [0.73, 4.44, -3.77], "Ga2": [2.73, -5.18, -0.64], "Zn30": [-0.75, 5.45, -2.73], "O231": [-1.84, -4.56, -4.03]}}}, {"charge": "+3", "formation_energy_eV": {"HSE06": -3.37, "HISS": -4.77, "r²SCAN": -0.86}, "in_HSE06": {"net_spin_moment_mu_B": 0, "atoms": [{"atom": "Ag264", "bonds_angstrom": {"O223": 2.283, "O90": 2.325, "O120": 2.412, "O252": 2.462}, "bond_angles_degrees": [84.0, 89.2, 104.3, 105.1, 105.6, 149.3], "iao_charge": 0.68}, {"atom": "In13", "bonds_angstrom": {"O223": 2.026, "O128": 2.059, "O103": 2.141, "O208": 2.178, "O73": 2.499}, "iao_charge": 1.07, "iao_charge_in_the_clean_stack": 1.08}, {"atom": "O121", "bonds_angstrom": {"Ga2": 1.817, "Zn58": 1.961, "Zn27": 2.01}, "bond_angles_degrees": [112.1, 112.3, 129.9], "iao_charge": -1.07, "iao_charge_in_the_clean_stack": -0.96}, {"atom": "Zn25", "bonds_angstrom": {"O110": 1.938, "O208": 2.041, "O246": 2.043, "O103": 2.101}, "bond_angles_degrees": [87.8, 88.6, 105.7, 106.7, 118.7, 144.8], "iao_charge": 1.5, "iao_charge_in_the_clean_stack": 1.5}, {"atom": "O87", "bonds_angstrom": {"In22": 2.051, "In19": 2.13, "In16": 2.157}, "bond_angles_degrees": [91.7, 111.5, 155.6], "iao_charge": -0.86, "iao_charge_in_the_clean_stack": -0.9}, {"atom": "Zn30", "bonds_angstrom": {"O134": 1.93, "O231": 1.967, "O226": 2.02, "O263": 2.082}, "bond_angles_degrees": [78.0, 103.5, 106.7, 109.8, 118.5, 136.6], "iao_charge": 1.48, "iao_charge_in_the_clean_stack": 1.5}, {"atom": "O126", "bonds_angstrom": {"Ga2": 1.823, "In18": 2.1, "Zn52": 2.155}, "bond_angles_degrees": [111.7, 115.9, 130.9], "iao_charge": -0.95, "iao_charge_in_the_clean_stack": -0.95}, {"atom": "Zn51", "bonds_angstrom": {"O193": 1.919, "O252": 1.93, "O93": 2.057, "O226": 2.142}, "bond_angles_degrees": [79.6, 95.4, 101.4, 118.6, 123.3, 128.4], "iao_charge": 1.47, "iao_charge_in_the_clean_stack": 1.48}], "new_bonds_angstrom": {"Ga3–O67": 2.08, "Zn30–O263": 2.08, "Zn51–O93": 2.06, "Zn52–O126": 2.15, "Zn52–O134": 2.11, "Zn58–O99": 1.9, "Zn58–O105": 2.09, "Zn58–O121": 1.96, "Zn60–O74": 2.07, "O90–Ag264": 2.32, "O99–Hf183": 2.54, "O120–O197": 1.45, "O120–Ag264": 2.41, "Hf155–O202": 2.09, "Hf179–O198": 2.42, "O223–Ag264": 2.28, "O252–Ag264": 2.46}, "broken_bonds_angstrom": {"In13–O121": 2.58, "Zn25–O87": 2.68, "Zn30–O126": 3.07, "Zn51–O197": 4.03, "Zn52–O252": 3.23, "Zn58–O90": 3.83, "Zn58–O120": 3.73, "Zn58–O197": 4.88, "Zn60–O223": 3.34, "O99–Hf147": 3.96, "Hf173–O202": 3.86}, "largest_move_of_a_host_atom_angstrom": {"within 5 Å": 3.11, "beyond": 1.47}, "localised_orbitals": [{"eV": -0.04, "spin": "both", "filling": 1.0, "share_on_the_near_atoms": 0.78, "largest_shares": {"Ag264": 0.29, "O120": 0.2, "O197": 0.11, "O90": 0.07}}, {"eV": 0.37, "spin": "both", "filling": 1.0, "share_on_the_near_atoms": 0.89, "largest_shares": {"Ag264": 0.41, "O223": 0.16, "O90": 0.13, "O252": 0.1}}], "included_correction_for_periodic_images_eV": 0.22, "near_atoms_angstrom": {"Ag264": [0.41, -0.13, -1.97], "O252": [0.7, 1.87, -0.57], "O110": [-1.38, 0.35, 1.81], "Zn25": [-0.01, -0.94, 2.26], "Zn51": [-1.21, 2.01, -0.74], "O103": [0.57, -2.34, 0.81], "O208": [1.79, -0.01, 1.97], "Zn60": [1.83, 1.7, 1.02], "O193": [-2.51, 0.6, -0.85], "O223": [2.51, -0.65, -1.26], "Zn61": [-2.13, -1.14, -1.76], "In13": [2.53, -1.51, 0.58], "Ga3": [-2.94, -0.18, 0.96], "O90": [-0.64, -2.17, -2.36], "Zn27": [0.31, -3.14, -0.99], "In18": [1.45, 3.12, -2.1], "O246": [-0.97, -2.44, 3.26], "O93": [-2.32, 3.5, 0.14], "O121": [2.3, -3.46, -1.09], "O226": [-1.17, 3.48, -2.29], "O120": [1.33, 0.47, -4.12], "Zn58": [3.19, -2.18, -2.28], "O197": [1.15, 1.91, -4.0], "Zn52": [-0.55, 4.71, 0.32], "O128": [3.58, -2.23, 2.2], "In19": [3.01, -0.6, 3.68], "O126": [1.37, 4.63, -0.65], "O73": [4.84, -0.67, 0.13], "O134": [-0.91, -4.7, -1.01], "O87": [1.36, -1.72, 4.43], "O263": [0.73, 4.41, -3.77], "Ga2": [2.74, -5.17, -0.67], "In16": [0.19, -3.49, 4.78], "In22": [0.38, -0.7, 5.92], "Zn30": [-0.75, 5.41, -2.72], "O231": [-1.87, -4.66, -4.05]}}, "higher_forms_without_the_electronic_search": {"HSE06": [{"eV_higher": 0.7, "net_spin_moment_mu_B": 0, "new_bonds_angstrom": {"Zn51–O93": 2.09, "Zn52–O134": 2.06, "Zn54–O120": 2.0, "Zn58–O121": 2.01, "Zn58–O244": 2.11, "Zn60–O74": 2.05, "O90–Ag264": 2.01, "O120–Ag264": 2.53, "O141–Ag264": 2.04, "Hf179–O198": 2.59, "Hf180–O214": 2.57, "Hf180–O227": 2.57, "Hf183–O197": 2.21, "O197–Ag264": 1.97, "O223–Ag264": 2.08}, "broken_bonds_angstrom": {"Zn51–O197": 3.83, "Zn52–O252": 3.1, "Zn58–O90": 3.48, "Zn58–O197": 3.61, "Zn60–O223": 3.32, "O119–Hf171": 3.27, "Hf148–O197": 2.87}}], "r²SCAN": [{"eV_higher": 0.05, "net_spin_moment_mu_B": 0, "new_bonds_angstrom": {"Zn51–O93": 2.09, "Zn52–O134": 2.06, "Zn54–O120": 2.0, "Zn58–O121": 2.0, "Zn58–O244": 2.11, "Zn60–O74": 2.04, "O90–Ag264": 2.04, "O141–Ag264": 2.08, "Hf179–O198": 2.59, "Hf180–O214": 2.55, "Hf180–O227": 2.58, "Hf183–O197": 2.23, "O197–Ag264": 2.0, "O223–Ag264": 2.11}, "broken_bonds_angstrom": {"Zn51–O197": 3.8, "Zn52–O252": 3.0, "Zn58–O90": 3.47, "Zn58–O197": 3.64, "Zn60–O223": 3.31, "O119–Hf171": 3.28}}, {"eV_higher": 0.17, "net_spin_moment_mu_B": 0, "new_bonds_angstrom": {"Zn51–O93": 2.11, "Zn58–O121": 1.99, "Zn58–O244": 2.11, "Zn60–O74": 2.03, "O90–Ag264": 2.02, "O120–Ag264": 2.29, "Hf183–O197": 2.39, "O188–Ag264": 2.29, "O197–Ag264": 1.98, "O223–Ag264": 2.43}, "broken_bonds_angstrom": {"Zn51–O197": 3.53, "Zn58–O90": 3.2, "Zn58–O197": 3.85, "Zn60–O223": 3.19}}, {"eV_higher": 0.46, "net_spin_moment_mu_B": 0, "new_bonds_angstrom": {"Zn30–O263": 2.16, "Zn58–O99": 1.9, "Zn58–O121": 1.93, "Zn60–O74": 2.07, "Zn61–O134": 1.94, "O90–Ag264": 2.04, "O120–Ag264": 2.3, "O141–Ag264": 2.17, "Hf179–O198": 2.65, "O197–Ag264": 2.01, "O223–Ag264": 2.03}, "broken_bonds_angstrom": {"Zn27–O121": 2.86, "Zn30–O134": 3.01, "Zn58–O120": 2.79, "Zn58–O197": 4.83, "Zn58–O223": 2.97, "Zn60–O223": 2.91, "Zn61–O90": 3.66, "O119–Hf171": 3.26}}]}}, {"charge": "+2", "formation_energy_eV": {"HSE06": -1.85, "HISS": -2.69, "r²SCAN": -0.61}, "in_HSE06": {"net_spin_moment_mu_B": 1, "atoms": [{"atom": "Ag264", "bonds_angstrom": {"O197": 2.077, "O90": 2.129, "O223": 2.299, "O141": 2.411}, "bond_angles_degrees": [73.3, 92.1, 95.4, 96.5, 147.4, 169.5], "iao_charge": 1.06}, {"atom": "Zn51", "bonds_angstrom": {"O252": 1.906, "O193": 1.909, "O226": 2.095, "O93": 2.096}, "bond_angles_degrees": [82.0, 90.3, 97.4, 113.8, 120.6, 139.3], "iao_charge": 1.47, "iao_charge_in_the_clean_stack": 1.48}, {"atom": "O197", "bonds_angstrom": {"Ag264": 2.077, "In18": 2.211, "Hf183": 2.225, "Hf148": 2.513}, "bond_angles_degrees": [84.4, 105.9, 106.2, 106.8, 111.7, 138.7], "iao_charge": -0.86, "iao_charge_in_the_clean_stack": -1.1}, {"atom": "Zn52", "bonds_angstrom": {"O93": 1.981, "O134": 2.056, "O203": 2.065, "O235": 2.095}, "bond_angles_degrees": [77.1, 86.2, 95.1, 101.9, 113.4, 149.3], "iao_charge": 1.48, "iao_charge_in_the_clean_stack": 1.48}, {"atom": "O252", "bonds_angstrom": {"Zn60": 1.895, "Zn51": 1.906, "In18": 2.106}, "bond_angles_degrees": [103.8, 125.0, 129.2], "iao_charge": -1.2, "iao_charge_in_the_clean_stack": -1.24}, {"atom": "Zn58", "bonds_angstrom": {"O120": 1.997, "O121": 2.007, "O223": 2.018, "O244": 2.137}, "bond_angles_degrees": [83.5, 85.8, 86.9, 107.6, 136.2, 139.5], "iao_charge": 1.48, "iao_charge_in_the_clean_stack": 1.48}, {"atom": "O90", "bonds_angstrom": {"Zn27": 1.933, "Zn61": 1.939, "Zn57": 2.025, "Ag264": 2.129}, "bond_angles_degrees": [90.6, 100.7, 112.5, 113.8, 116.6, 119.1], "iao_charge": -1.29, "iao_charge_in_the_clean_stack": -1.38}, {"atom": "Zn60", "bonds_angstrom": {"O252": 1.895, "O208": 1.935, "O74": 2.065, "O222": 2.179}, "bond_angles_degrees": [81.5, 102.3, 105.2, 111.3, 114.7, 128.9], "iao_charge": 1.48, "iao_charge_in_the_clean_stack": 1.48}], "new_bonds_angstrom": {"Zn30–O263": 2.25, "Zn51–O93": 2.1, "Zn52–O134": 2.06, "Zn54–O120": 2.06, "Zn58–O121": 2.01, "Zn58–O244": 2.14, "Zn60–O74": 2.07, "O90–Ag264": 2.13, "O141–Ag264": 2.41, "Hf179–O198": 2.67, "Hf180–O214": 2.61, "Hf183–O197": 2.23, "O197–Ag264": 2.08, "O223–Ag264": 2.3}, "broken_bonds_angstrom": {"Zn51–O197": 3.74, "Zn52–O252": 2.98, "Zn58–O90": 3.37, "Zn58–O197": 3.72, "Zn60–O223": 3.2, "O119–Hf171": 3.15}, "largest_move_of_a_host_atom_angstrom": {"within 5 Å": 2.46, "beyond": 0.8}, "hirshfeld_spins": {"Ag264": 0.47, "O197": 0.17, "O90": 0.11, "O223": 0.1}, "hyperfine_couplings_MHz": [{"atom": "O197", "isotope": "O-17", "isotropic": -37.8, "principal_values": [-99.1, -7.4, -6.8]}, {"atom": "O223", "isotope": "O-17", "isotropic": -51.4, "principal_values": [-86.9, -33.9, -33.6]}, {"atom": "O90", "isotope": "O-17", "isotropic": -37.8, "principal_values": [-78.0, -17.9, -17.7]}, {"atom": "Ag264", "isotope": "Ag-107", "isotropic": 17.5, "principal_values": [-39.9, 20.1, 72.4]}], "localised_orbitals": [{"eV": 0.02, "spin": "up", "filling": 1.0, "share_on_the_near_atoms": 0.75, "largest_shares": {"Ag264": 0.24, "O197": 0.15, "O90": 0.12, "O223": 0.09}}, {"eV": 2.08, "spin": "down", "filling": 0.0, "share_on_the_near_atoms": 0.9, "largest_shares": {"Ag264": 0.47, "O197": 0.14, "O90": 0.09, "O223": 0.09}}], "included_correction_for_periodic_images_eV": 0.13, "near_atoms_angstrom": {"O110": [-1.33, 0.35, 1.92], "Zn51": [-1.03, 2.11, -0.74], "O193": [-2.27, 0.66, -0.82], "O223": [2.16, -0.32, -1.3], "Zn25": [0.08, -0.92, 2.39], "O252": [0.81, 2.42, -0.37], "O103": [0.68, -2.34, 0.89], "O208": [1.84, 0.06, 1.94], "Zn60": [1.86, 1.8, 1.08], "Ag264": [0.41, -0.16, -2.79], "In13": [2.55, -1.4, 0.45], "Ga3": [-2.82, -0.1, 0.95], "Zn61": [-2.13, -1.1, -1.76], "O90": [-0.49, -2.01, -2.25], "Zn27": [0.43, -3.06, -0.91], "In18": [1.58, 3.14, -2.2], "O121": [2.5, -3.07, -1.27], "O197": [1.22, 1.53, -3.67], "O93": [-2.32, 3.51, 0.13], "Zn58": [2.84, -1.66, -2.66], "O226": [-0.98, 3.55, -2.27], "O222": [3.89, 2.04, 0.32], "O235": [-0.31, 3.88, 2.35], "O134": [-0.77, -4.62, -0.75], "O74": [2.5, 3.27, 2.38], "Zn52": [-0.82, 4.76, 0.51], "O141": [-0.66, -1.02, -4.77], "Zn57": [-0.61, -2.92, -4.05], "O120": [2.16, -1.09, -4.45], "Hf148": [-0.73, 2.95, -4.38], "O203": [-1.75, -4.77, 1.62], "O244": [4.37, -0.22, -3.05], "Hf183": [3.21, 0.92, -4.45]}}, "higher_forms_without_the_electronic_search": {"r²SCAN": [{"eV_higher": 0.06, "net_spin_moment_mu_B": 1, "new_bonds_angstrom": {"Zn30–O263": 2.19, "Zn51–O93": 2.11, "Zn54–O120": 2.13, "Zn58–O121": 2.0, "Zn58–O244": 2.16, "Zn60–O74": 2.05, "O90–Ag264": 2.1, "Hf171–O202": 2.72, "Hf179–O198": 2.71, "Hf183–O197": 2.26, "O188–Ag264": 2.52, "O197–Ag264": 2.09, "O223–Ag264": 2.38}, "broken_bonds_angstrom": {"Zn51–O197": 3.6, "Zn58–O90": 3.22, "Zn58–O197": 3.8, "Zn60–O223": 3.15, "O119–Hf171": 3.13, "Hf147–O229": 2.84}}, {"eV_higher": 0.22, "net_spin_moment_mu_B": 1, "new_bonds_angstrom": {"Zn30–O263": 2.19, "Zn51–O93": 2.09, "Zn52–O134": 2.05, "Zn54–O120": 2.03, "Zn58–O105": 2.14, "Zn58–O121": 2.0, "Zn58–O244": 2.09, "Zn60–O74": 2.04, "O90–Ag264": 2.14, "O120–Ag264": 2.53, "O141–Ag264": 2.33, "Hf155–O253": 2.81, "Hf179–O198": 2.56, "Hf180–O214": 2.5, "Hf183–O197": 2.19, "O197–Ag264": 2.14, "O223–Ag264": 2.27}, "broken_bonds_angstrom": {"Zn51–O197": 3.75, "Zn52–O252": 3.03, "Zn58–O90": 3.94, "Zn58–O120": 2.85, "Zn58–O197": 4.31, "Zn60–O223": 3.37, "O119–Hf171": 3.21}}, {"eV_higher": 0.67, "net_spin_moment_mu_B": 1, "new_bonds_angstrom": {"Zn30–O263": 2.15, "Zn58–O121": 2.01, "Zn58–O244": 2.12, "Zn60–O74": 2.06, "Zn61–O134": 1.92, "O90–Ag264": 2.21, "O120–Ag264": 2.41, "O141–Ag264": 2.32, "O197–Ag264": 2.11, "O223–Ag264": 2.19}, "broken_bonds_angstrom": {"Ga3–O67": 2.61, "Zn27–O121": 3.0, "Zn30–O134": 3.01, "Zn58–O120": 2.39, "Zn58–O197": 4.3, "Zn60–O223": 3.12, "Zn61–O90": 3.69, "O119–Hf171": 3.07}}]}}, {"charge": "+1", "formation_energy_eV": {"HSE06": -1.13, "HISS": -1.71, "r²SCAN": -0.52}, "in_HSE06": {"net_spin_moment_mu_B": 0, "atoms": [{"atom": "Ag264", "bonds_angstrom": {"O223": 2.272, "O110": 2.383, "O193": 2.417, "Zn51": 2.616, "Zn60": 2.783, "Zn25": 2.783}, "iao_charge": 0.64}, {"atom": "Zn60", "bonds_angstrom": {"O208": 1.949, "O252": 1.966, "O74": 2.072, "O222": 2.134, "Ag264": 2.783}, "iao_charge": 1.46, "iao_charge_in_the_clean_stack": 1.48}, {"atom": "O223", "bonds_angstrom": {"Zn41": 1.955, "Zn58": 2.026, "In13": 2.123, "Ag264": 2.272}, "bond_angles_degrees": [83.5, 90.0, 100.7, 105.8, 138.4, 149.2], "iao_charge": -1.2, "iao_charge_in_the_clean_stack": -1.25}], "new_bonds_angstrom": {"Ga3–O67": 2.07, "Zn25–Ag264": 2.78, "Zn51–Ag264": 2.62, "Zn59–O122": 2.27, "Zn60–O74": 2.07, "Zn60–Ag264": 2.78, "O110–Ag264": 2.38, "O193–Ag264": 2.42, "O223–Ag264": 2.27}, "broken_bonds_angstrom": {"Zn60–O223": 2.83}, "largest_move_of_a_host_atom_angstrom": {"within 5 Å": 0.49, "beyond": 0.65}, "localised_orbitals": [{"eV": 0.12, "spin": "both", "filling": 1.0, "share_on_the_near_atoms": 0.7, "largest_shares": {"Ag264": 0.25, "O223": 0.12, "O110": 0.12, "O193": 0.05}}], "included_correction_for_periodic_images_eV": 0.01, "near_atoms_angstrom": {"Ag264": [0.0, 0.0, 0.0], "O223": [2.01, -0.12, -1.04], "O110": [-1.34, 0.17, 1.96], "O193": [-2.2, 0.61, -0.81], "O103": [0.69, -2.27, 0.94], "Zn51": [-0.97, 2.05, -1.3], "O208": [1.9, 0.04, 1.97], "Zn60": [1.87, 1.77, 1.06], "Zn25": [0.15, -1.08, 2.56], "O252": [0.64, 2.75, -0.11], "Zn58": [0.88, -0.12, -2.72], "O90": [-0.28, -1.68, -2.4], "Zn61": [-2.05, -1.17, -1.78], "Ga3": [-2.88, -0.22, 0.97], "Zn27": [0.54, -2.85, -1.03], "In13": [2.68, -1.51, 0.42], "O197": [0.35, 1.77, -2.81], "Zn41": [3.7, 0.72, -1.54], "O222": [3.82, 1.98, 0.23], "O74": [2.51, 3.21, 2.4]}}, "change of HSE06's formation energy in a cell of twice the area, eV": 0.02, "higher_forms_without_the_electronic_search": {"r²SCAN": [{"eV_higher": 0.58, "net_spin_moment_mu_B": 0, "new_bonds_angstrom": {"Zn30–O263": 2.13, "Zn51–O93": 2.09, "Zn51–Ag264": 2.88, "Zn52–O134": 2.05, "Zn54–O120": 2.08, "Zn58–O121": 2.03, "Zn58–O244": 2.27, "Zn60–O74": 2.09, "Zn61–Ag264": 2.72, "O90–Ag264": 2.37, "Hf171–O202": 2.63, "Hf179–O198": 2.64, "Hf183–O197": 2.12, "O197–Ag264": 2.3, "O223–Ag264": 2.41}, "broken_bonds_angstrom": {"Zn51–O197": 3.77, "Zn52–O252": 2.67, "Zn58–O90": 3.14, "Zn58–O197": 3.67, "Zn60–O223": 3.02, "O119–Hf171": 3.2, "Hf147–O229": 2.86}}, {"eV_higher": 1.3, "net_spin_moment_mu_B": 0, "new_bonds_angstrom": {"Zn27–Ag264": 2.81, "Zn30–O90": 2.24, "Zn30–O263": 2.07, "Zn51–Ag264": 2.69, "Zn54–O120": 2.19, "Zn58–O121": 2.06, "Zn60–O74": 2.08, "Zn61–O134": 1.9, "Zn61–Ag264": 2.98, "O141–Ag264": 2.34, "Hf180–O214": 2.43, "O197–Ag264": 2.29, "O223–Ag264": 2.26}, "broken_bonds_angstrom": {"Ga3–O67": 2.79, "Zn27–O121": 3.1, "Zn30–O134": 3.03, "Zn58–O197": 4.27, "Zn60–O223": 3.24, "Zn61–O90": 4.04}}]}}], "charges_tried_and_not_held": {"r²SCAN": {"+5": "a hole lay in the stack's own filled states, wholly or in part", "0": "an electron lay in the stack's own empty states, wholly or in part"}}, "agreement_of_the_functionals": {"formation_energies_of_one_sign": "5 of 5"}, "run_times": ["r²SCAN relaxation in our DFT code, 32 runs (263 to 264 atoms): 108 to 3,065 s each on 16 vCPUs (AMD EPYC, AMD EPYC 9755, Intel Xeon, Intel Xeon 6975P-C).", "search of the defect's forms with the learned potential PET-MAD, 2 runs (264 atoms): 342 to 397 s each on 16 vCPUs (Intel Xeon).", "r²SCAN single point with a search for lower states in our DFT code, 4 runs (263 to 264 atoms): 173 to 746 s each on 32 vCPUs (AMD EPYC, AMD EPYC 9755, Intel Xeon).", "r²SCAN rough single points on the proposed forms in our DFT code, 4 runs (264 atoms): 170 to 345 s each on 16 vCPUs (AMD EPYC, Intel Xeon, Intel Xeon 6975P-C).", "relaxations with a learned potential, and not DFT, 6 runs (264 atoms): 7 to 18 s each on one shared H100.", "r²SCAN single point with a search for lower states in our DFT code, 3 runs (264 atoms): 19 to 22 s each on one H100.", "r²SCAN relaxation in our DFT code, 2 runs (263 to 264 atoms): 15 to 19 s each on one H100.", "HSE06 relaxation in our DFT code, 2 runs (263 to 526 atoms): 42 to 44 s each on one H200.", "HSE06 single point with a search for lower states in our DFT code (263 atoms): 1,211 s on 32 vCPUs (AMD EPYC).", "HSE06 relaxation in our DFT code, 11 runs (264 to 527 atoms): 26 to 251 s each on one H100.", "HSE06 single point with a search for lower states in our DFT code, 9 runs (264 atoms): 60 to 174 s each on one H100.", "HISS single point with a search for lower states in our DFT code, 5 runs (264 atoms): 77 to 102 s each on one H100.", "HISS single point with a search for lower states in our DFT code (263 atoms): 1,617 s on 32 vCPUs (AMD EPYC).", "TASK single point with a search for lower states in our DFT code, 5 runs (264 atoms): 19 to 34 s each on one H100.", "TASK single point with a search for lower states in our DFT code (263 atoms): 174 s on 32 vCPUs (AMD EPYC)."]}